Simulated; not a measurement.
{"formula": "Ti6Ge5", "space_group": "Ibam", "property": "vacancy", "of": {"defect": "Ge vacancy", "site": ["Ge", "4a", 0, 0, 0.25], "charge": 0}, "method": {"name": "r²SCAN supercell, relaxed in a fixed cell", "program": "dft", "known_error": "In 25 pure metals the vacancy's energy was 0.3 eV from the measured one on average and up to 1.1 eV off; no alloy or metallic compound was checked, and of magnetic compounds only two oxides, whose O vacancies were 0.3 and 0.9 eV too high."}, "notes": ["It is in a supercell of 66 atoms that repeats every 9.5 Å.", "An element's sites are numbered in the order in which the structure lists them."], "caution": "Some of these results are doubtful; see the notes after them.", "values": {"formation_energy_with_its_atom_put_in_its_element_eV": 2.28, "the_same_with_no_atom_moved_eV": 2.69, "element_as": "Ge (space group Fd-3m)", "change_of_net_moment_muB": 0.0}, "structure": {"cell": {"a": 7.933, "b": 16.88, "c": 5.21}, "sites": [["Ti", "8g", 0, 0.3086, 0.25], ["Ti", "8j", 0.1132, 0.142, 0], ["Ti", "8j", 0.242, 0.4372, 0], ["Ge", "4a", 0, 0, 0.25], ["Ge", "8j", 0.0974, 0.5678, 0], ["Ge", "8j", 0.2005, 0.7892, 0]], "relaxed_in": "r²SCAN", "starting_structure": "a measured one from the Crystallography Open Database"}, "ground_state": {"method": "r²SCAN", "program": "dft", "energy_above_hull_meV_per_atom": 15, "magnetic_order": "none"}, "notes_on_the_results": {"notes": ["Of the sites that DFT relaxed, the cheapest is Ge1.", "Relaxing moves the nearest atoms: 2 Ge by 0.12 Å inwards on average; 8 Ti by between 0.08 Å inwards and 0.14 Å outwards.", "A learned potential (PET-OMat) gave DFT its first guesses, and found no other low minimum by pushing the atoms around this vacancy. Also relaxed: Ge2, 0.37 eV higher (its largest move is Ti's 0.34 Å). That comparison is only on the relaxation's coarser k-points. A further site was relaxed only with that potential, which puts Ge3 higher, though it can misrank them.", "The crystal lies above a mixture that has elemental Ge, so Ge's chemical potential in it may be above the element's, which would raise the energy by as much."]}, "run_times": {"this_property": ["The learned potential PET-OMat, relaxations of a supercell with a vacancy (65 atoms, 3 defect positions): 29 s on 16 vCPUs (Intel Xeon).", "r²SCAN relaxation in a fixed cell, 6 runs (18 k-points): from 65 s (66 atoms, 4 steps) to 14 min (65 atoms, spin-polarised, 4 steps) on 16 vCPUs, summing to 28 min.", "r²SCAN single point, 10 runs: from 39 s (22 atoms, 432 k-points) to 7.5 min (65 atoms, 18 k-points, spin-polarised) on 16 vCPUs (AMD EPYC), summing to 43 min.", "r²SCAN single point (22 atoms, 54 k-points): 18 s on 4 vCPUs (AMD EPYC).", "Together these used 19 vCPU-hours.", "Its runs, timed or not, include those on the perfect crystal, but not any shared ones behind its element's energy."]}}